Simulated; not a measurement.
{"formula": "Ca6Ga2Ge", "space_group": "Immm", "property": "relaxed structure and formation energy", "method": {"name": "r²SCAN", "program": "dft", "known_error": "On alloys and other crystals with few anions or none in our tests, it missed measured formation enthalpies by 0.05 eV per atom and volumes by 1.5% on average. Its competing phases and elements may have used any of our builds. Put on one zero, their energies agreed within 0.13 meV per atom in nine of ten, but about one magnetic run in fifty ended in another state."}, "notes": ["A learned potential took the relaxation's first steps, and DFT finished it. No distortion of lower symmetry was looked for, except any that an order of spins or orbitals brings, so the crystal may be unstable against one.", "The states at the Fermi level are averaged over about 0.1 eV.", "A label such as Ca1 counts that element's sites, in the structure's order.", "The formation energy is relative to fcc Ca, α-Ga and diamond Ge.", "Our list of phases has no other structure of this formula, so none was compared."], "values": {"formation_energy_eV_per_atom": -0.423, "energy_above_hull_meV_per_atom": 89, "cohesive_energy_eV_per_atom": 2.87, "band_gap_eV": 0.0, "states_at_fermi_level_per_eV_per_atom": 0.39, "unenhanced_sommerfeld_coefficient_mJ_per_K2_per_mol_of_atoms": 0.92, "density_g_per_cm3": 2.8, "volume_Å3_per_atom": 29.81, "magnetic_order": "antiferromagnetic", "kind_of_order_is_decided_in_this_method": true, "net_moment_μB_per_formula_unit": 0.0, "dimensions_of_bonding": 3, "is_polar": false, "nearest_neighbours_Å": {"Ga–Ga": 2.49, "Ca–Ga": 3.06, "Ca–Ge": 3.16}, "neighbours": {"Ca1": "2 Ga at 3.06 and 3.41 Å, 2 Ge at 3.29 and 3.34 Å and 9 Ca at 3.73 to 3.86 Å", "Ca2": "3 Ga (1 at 3.06 and 2 at 3.10 Å), 8 Ca at 3.51 to 3.79 Å and 1 Ge at 3.52 Å", "Ca3": "3 Ga (1 at 3.06 and 2 at 3.15 Å), 1 Ge at 3.16 Å and 7 Ca at 3.50 to 3.80 Å", "Ga1": "8 Ca (4 at 3.06 and 4 at 3.10 Å) and 1 Ge at 3.31 Å", "Ga2": "1 Ga at 2.49 Å and 8 Ca (2 at 3.06, 4 at 3.15 and 2 at 3.41 Å)", "Ge1": "8 Ca (4 at 3.29 and 4 at 3.52 Å) [4 more Ca at 4.00 Å]", "Ge2": "8 Ca (4 at 3.16 and 4 at 3.34 Å) and 2 Ga at 3.31 Å"}, "lowest_mixture_of_other_formulas": [{"formula": "Ca28Ga11", "space_group": "Imm2", "share_of_atoms": 0.481, "formation_energy_eV_per_atom": -0.362, "structure_is_from": "the Materials Project"}, {"formula": "Ca2Ge", "space_group": "Pnma", "share_of_atoms": 0.333, "formation_energy_eV_per_atom": -0.723, "structure_is_from": "the Materials Project"}, {"formula": "Ca8Ga7", "space_group": "P2_13", "share_of_atoms": 0.185, "formation_energy_eV_per_atom": -0.519, "structure_is_by_analogy": true}], "energy_above_that_mixture_meV_per_atom": 89}, "structure": {"cell": {"a": 9.883, "b": 10.05, "c": 10.805}, "sites": [["Ca", "8l", 0, 0.3082, 0.2528], ["Ca", "8m", 0.1911, 0, 0.1623], ["Ca", "8n", 0.2667, 0.3258, 0], ["Ga", "4g", 0, 0.1706, 0], ["Ga", "4i", 0, 0, 0.385], ["Ge", "2b", 0, 0.5, 0.5], ["Ge", "2d", 0.5, 0, 0.5]], "relaxed_in": "r²SCAN", "before_relaxation": {"source": "a calculated one from the Alexandria database", "space_group": "Immm", "cell": {"a": 9.949, "b": 10.044, "c": 10.815}, "sites": [["Ca", "8l", 0, 0.3071, 0.2543], ["Ca", "8m", 0.1965, 0, 0.1649], ["Ca", "8n", 0.2668, 0.3247, 0], ["Ga", "4g", 0, 0.1686, 0], ["Ga", "4i", 0, 0, 0.383], ["Ge", "2b", 0, 0.5, 0.5], ["Ge", "2d", 0.5, 0, 0.5]]}}, "notes_on_the_results": {"notes": ["The hull is built from a list of measured and predicted phases of these elements, in the same method. Most of those were relaxed by a learned potential and then loosely by DFT, which in a few left the potential's cell as it was. Unlike the crystal, the competing phases and elements weren't searched for opposed orders of spins that no one atom holds, which could lower some of them.", "Each spin is spread over several atoms or lies between them. The spin density's absolute value adds up to 1.39 μB per formula unit, and the moments within atomic spheres, without their signs, to 0.03. The state that counts as parallel spins has a net moment of 0.90 μB per formula unit, though part of that state's own spin density is opposed, so that its absolute value adds up to 1.47. DFT often gives a metal weak moments that the real one lacks, so this one's may not be real."]}, "run_times": {"relaxation_and_ground_state": ["The learned potential PET-MAD, first guess at the structure, which DFT may not use (18 atoms): 11 s on 4 vCPUs (AMD EPYC).", "r²SCAN single point, 2 runs (18 atoms): 16 s (72 k-points, light settings) and 57 s (3×3×3 k-mesh, spin-polarised) on 4 vCPUs (Intel Xeon).", "r²SCAN single point, 10 runs: from 8 s (18 atoms, 192 k-points) to 2.0 min (18 atoms, 72 k-points, spin-polarised, light settings) on 16 vCPUs, summing to 7.8 min.", "r²SCAN relaxation, 4 runs (18 atoms): from 8 s (72 k-points, 5 steps) to 85 s (192 k-points, spin-polarised, 4 steps) on 16 vCPUs, summing to 3.1 min.", "r²SCAN single point, 22 runs (spin-polarised): from 23 s (18 atoms, 3×3×3 k-mesh, light settings) to 5.3 min (18 atoms, 192 k-points) on 16 vCPUs (Intel Xeon), summing to 30 min.", "r²SCAN relaxation (18 atoms, 192 k-points, spin-polarised, 5 steps): 1.9 min on 16 vCPUs (Intel Xeon).", "r²SCAN single point with band energies (18 atoms, 192 k-points, bands at 132 k-points, spin-polarised): 1.7 min on 16 vCPUs (Intel Xeon).", "Together these used 12 vCPU-hours."]}}